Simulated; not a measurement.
{"property": "energy of a planar fault", "host": "PbS", "host_structure": "rock-salt", "fault": "coherent twin boundary through the cations on (1 1 1)", "series": ["The coherent twin boundary through the cations on (1 1 1) in rock-salt crystals", "Planar faults in rock-salt PbS"], "definition": "The energy is the excess over the perfect crystal, for each unit of the fault's area. The crystal is mirrored across the boundary.", "method": "r²SCAN, with plane waves and PAW, in a periodic cell of 36 atoms with no vacuum, and two boundaries in its 62 Å. The learned potential PET-MAD relaxed 4 shaken starts, and 4 in cells doubled in the plane. r²SCAN relaxed the ideal structure, the potential's lowest and a shake of the best, with the atoms and the cell's third vector free. No atom was added or removed. The plane waves faded out smoothly about a cutoff of 330 eV, with Gaussian smearing of 0.01 eV, and energies are taken to zero width. It was relaxed on 7×7×1 k-points, and its energy is on 11×11×1. The DFT code's search for lower electronic states ran on each final structure, and included magnetic ones. HSE06, PBEsol and LDA repeated it as single points on r²SCAN's structures, at 300, 300 and 300 eV. The structures were scaled by 0.988 for PBEsol and 0.979 for LDA, which brings the pure host to that functional's own volume. HSE06 took the coarser mesh, and its energies add r²SCAN's change from that to the finer one. TASK gave band edges alone. There is no spin–orbit coupling, and no vibration or temperature. Neighbours are listed out to 3.64 Å, or to 1.22 times the nearest one's distance if that is more.", "known_errors": "Boundaries of this sort haven't been checked against measurements. Cells half as long again moved 14 faults' energies by 1.2 mJ/m² (0.5%) on average, and at most by 9 (2.5%). A search with about three times the starts changed none of 19 boundaries drawn at random.", "fault_energy_mJ_per_m2": {"r2SCAN": 205, "HSE06": 205, "PBEsol": 184, "LDA": 192}, "agreement": "The methods agree on the sign. They span 21, or 11% of their mean size.", "band_edges": {"about": "These are one-electron levels of the repeated cell, with no exciton. Each shift is from the perfect crystal's edge, aligned by the atoms' potentials midway between faults, and a narrowing over the gap means that the bands overlap. r²SCAN looked for the edges at the crystal's valleys and along lines of the plane's zone, and the other functionals took its best k-points, which are in the cell's first two reciprocal vectors. A share is a level's within 4 Å of a fault's middle, where 28% of the atoms lie. A level that the fault binds weakly or repels depends on the faults' spacing. A shift away from the gap comes from the repetition, and a lone fault has none. Against 12 measured falls of an exciton's energy at stacking faults, HSE06's narrowing had a median error of 23% (0.03 eV). It was within 15% for six of seven faults in 4H-SiC and 78% too large for the (4,1) fault, and 31 to 52% too small in GaN, ZnO and GaAs. Other boundaries' levels weren't checked. Cells half as long again moved five narrowings by 0.02 eV (14%) on average, and more than doubled 3C-SiC's, which is polar.", "HSE06": {"perfect_gap_eV": 0.871, "narrowing_eV": -0.021, "last_filled_level": {"shift_eV": -0.048, "share_near_a_fault": 0.14, "k_in_the_plane": [0.0, 0.0]}, "first_empty_level": {"shift_eV": -0.027, "share_near_a_fault": 0.39, "k_in_the_plane": [0.5, 0.0]}}, "r2SCAN": {"perfect_gap_eV": 0.694, "narrowing_eV": -0.011, "last_filled_level": {"shift_eV": -0.044, "share_near_a_fault": 0.15, "k_in_the_plane": [0.0, 0.0]}, "first_empty_level": {"shift_eV": -0.032, "share_near_a_fault": 0.4, "k_in_the_plane": [0.5, 0.0]}}, "TASK": {"perfect_gap_eV": 1.489, "narrowing_eV": 0.011, "last_filled_level": {"shift_eV": -0.044, "share_near_a_fault": 0.11, "k_in_the_plane": [0.0, 0.0]}, "first_empty_level": {"shift_eV": -0.054, "share_near_a_fault": 0.42, "k_in_the_plane": [0.5, 0.0]}}, "agreement_on_the_narrowing": "The methods disagree on the sign. They span 0.032, or 223% of their mean size."}, "at_the_fault_r2SCAN": {"energy_for_each_cell_of_the_plane_meV": 197.4, "area_of_that_cell_ang2": 15.46, "on_the_coarser_mesh_mJ_per_m2": 205, "expansion_along_the_normal_ang": 0.134, "nearest_inequivalent_atoms": [{"element": "S", "height_ang": -5.24, "neighbours_ang": "6 Pb at 2.986", "bader_charge_e": -1.06}, {"element": "Pb", "height_ang": -3.52, "neighbours_ang": "6 S at 2.986", "bader_charge_e": 1.07}, {"element": "S", "height_ang": -1.8, "neighbours_ang": "3 Pb at 2.985, 3 Pb at 3.031, 1 S at 3.600", "bader_charge_e": -1.06}, {"element": "Pb", "height_ang": 0.0, "neighbours_ang": "6 S at 3.031", "bader_charge_e": 1.05}]}, "starts_on_the_coarser_mesh_r2SCAN": [{"start": "the ideal structure", "atoms": 36, "energy_mJ_per_m2": 205, "sideways_move_from_the_ideal_ang": 0.0, "ended": "as the one given"}, {"start": "the potential's lowest", "atoms": 36, "energy_mJ_per_m2": 205, "sideways_move_from_the_ideal_ang": 0.0}, {"start": "a shake of the best", "atoms": 36, "energy_mJ_per_m2": 205, "sideways_move_from_the_ideal_ang": 0.01}], "perfect_crystal_r2SCAN": {"space_group": "Fm-3m (225)", "unstrained_cell_to_which_the_indices_refer": {"a_ang": 5.975, "b_ang": 5.975, "c_ang": 5.975, "alpha": 90.0, "beta": 90.0, "gamma": 90.0}, "bulk_modulus_at_fixed_shape_and_sites_GPa": 58, "unstrained_gap_eV": 0.69, "atoms": [{"element": "S", "neighbours_ang": "6 Pb at 2.987", "bader_charge_e": -1.06}, {"element": "Pb", "neighbours_ang": "6 S at 2.987", "bader_charge_e": 1.06}]}, "structure_r2SCAN": {"space_group": "P6_3/mmc (194)", "cell_ang": [[4.225, 0.0, 0.0], [2.112, 3.659, 0.0], [0.0, 0.0, 62.36]], "atoms_ang": ["S 2.112 1.220 -0.118", "Pb 4.225 2.439 1.607", "S 0.000 0.000 3.332", "Pb 2.112 1.220 5.056", "S 4.225 2.439 6.781", "Pb 0.000 0.000 8.505", "S 2.112 1.220 10.228", "Pb 4.225 2.439 11.953", "S 0.000 0.000 13.673", "Pb 2.112 1.220 15.472", "S 0.000 0.000 17.272", "Pb 4.225 2.439 18.992", "S 2.112 1.220 20.717", "Pb 0.000 0.000 22.440", "S 4.225 2.439 24.164", "Pb 2.112 1.220 25.888", "S 0.000 0.000 27.613", "Pb 4.225 2.439 29.338", "S 2.112 1.220 31.062", "Pb 0.000 0.000 32.787", "S 4.225 2.439 34.512", "Pb 2.112 1.220 36.236", "S 0.000 0.000 37.961", "Pb 4.225 2.439 39.685", "S 2.112 1.220 41.408", "Pb 0.000 0.000 43.132", "S 4.225 2.439 44.852", "Pb 2.112 1.220 46.652", "S 4.225 2.439 48.452", "Pb 0.000 0.000 50.172", "S 2.112 1.220 51.896", "Pb 4.225 2.439 53.619", "S 0.000 0.000 55.344", "Pb 2.112 1.220 57.068", "S 4.225 2.439 58.793", "Pb 0.000 0.000 60.517"]}, "run_times": ["r²SCAN relaxation of the perfect crystal, in the DFT code (2 atoms): 12 s on 8 vCPUs (AMD EPYC).", "a search of a boundary's structures on the learned potential PET-MAD (36 atoms): 48 s on 16 vCPUs (AMD EPYC).", "r²SCAN relaxation of a fault, with single points of it and of the perfect crystal, in the DFT code (36 atoms): 183 s on 16 vCPUs (AMD EPYC).", "HSE06 single points on r²SCAN's structures, in the DFT code (36 atoms): 2,003 s on 16 vCPUs (Intel Xeon).", "PBEsol search for the perfect crystal's volume, in the DFT code (2 atoms): 6 s on 8 vCPUs (AMD EPYC 9755).", "PBEsol single points on r²SCAN's structures, in the DFT code (36 atoms): 56 s on 16 vCPUs (Intel Xeon 6975P-C).", "LDA search for the perfect crystal's volume, in the DFT code (2 atoms): 5 s on 8 vCPUs (AMD EPYC 9755).", "LDA single points on r²SCAN's structures, in the DFT code (36 atoms): 54 s on 16 vCPUs (Intel Xeon 6975P-C).", "TASK single points on r²SCAN's structures, in the DFT code (36 atoms): 130 s on 16 vCPUs (AMD EPYC)."]}